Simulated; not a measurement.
{"formula": "YZr2NiCu2Al3", "space_group": "Amm2", "property": "relaxed structure and formation energy", "method": {"name": "r²SCAN", "program": "dft", "known_error": "On alloys and other crystals with few anions or none in our tests, it missed measured formation enthalpies by 0.05 eV per atom and volumes by 1.5% on average. Its competing phases and elements may have used any of our builds. Put on one zero, their energies agreed within 0.13 meV per atom in nine of ten, but about one magnetic run in fifty ended in another state."}, "notes": ["A learned potential took the relaxation's first steps, and DFT finished it. No distortion of lower symmetry was looked for, except any that an order of spins or orbitals brings, so the crystal may be unstable against one.", "The hull is built from a list of measured and predicted phases of these elements, in the same method. Most of those were relaxed by a learned potential and then loosely by DFT, which in a few left the potential's cell as it was.", "In our tests the cohesive energies of 22 transition metals missed by 0.4 eV per atom on average, and a compound carries its elements' errors in proportion.", "The states at the Fermi level are averaged over about 0.1 eV.", "A label such as Al1 counts that element's sites, in the structure's order.", "Our list of phases has no other structure of this formula, so none was compared."], "structure": {"cell": {"a": 4.027, "b": 11.481, "c": 6.632}, "sites": [["Y", "2a", 0, 0, 0], ["Zr", "4d", 0, 0.204, 0.3856], ["Ni", "2a", 0, 0, 0.5762], ["Cu", "4e", 0.5, 0.1713, 0.0907], ["Al", "2b", 0.5, 0, 0.3524], ["Al", "4e", 0.5, 0.1221, 0.7038]], "relaxed_in": "r²SCAN", "before_relaxation": {"source": "a calculated one from the Open Quantum Materials Database", "space_group": "Amm2", "cell": {"a": 3.974, "b": 11.669, "c": 6.754}, "sites": [["Y", "2a", 0, 0, 0], ["Zr", "4d", 0, 0.204, 0.387], ["Ni", "2a", 0, 0, 0.58], ["Cu", "4e", 0.5, 0.1708, 0.0906], ["Al", "2b", 0.5, 0, 0.3534], ["Al", "4e", 0.5, 0.1229, 0.7043]]}}, "values": {"formation_energy_eV_per_atom": -0.531, "energy_above_hull_meV_per_atom": 28, "cohesive_energy_eV_per_atom": 4.83, "band_gap_eV": 0.0, "states_at_fermi_level_per_eV_per_atom": 0.63, "unenhanced_sommerfeld_coefficient_mJ_per_K2_per_mol_of_atoms": 1.5, "density_g_per_cm3": 5.83, "volume_Å3_per_atom": 17.04, "magnetic_order": "none", "dimensions_of_bonding": 3, "is_polar": true, "nearest_neighbours_Å": {"Cu–Al": 2.49, "Ni–Al": 2.5, "Zr–Ni": 2.66, "Y–Ni": 2.81}, "neighbours": {"Y": "1 Ni at 2.81 Å, 4 Cu at 2.88 Å, 6 Al (2 at 3.09 and 4 at 3.14 Å) and 4 Zr (2 at 3.47 and 2 at 3.48 Å)", "Zr": "1 Ni at 2.66 Å, 4 Cu (2 at 2.82 and 2 at 2.83 Å), 6 Al (2 at 3.06, 2 at 3.08 and 2 at 3.10 Å), 2 Y at 3.47 and 3.48 Å and 2 Zr at 3.48 Å", "Ni": "6 Al (2 at 2.50 and 4 at 2.60 Å), 2 Zr at 2.66 Å and 1 Y at 2.81 Å", "Cu": "3 Al (1 at 2.49, 1 at 2.62 and 1 at 2.63 Å), 4 Zr (2 at 2.82 and 2 at 2.83 Å) and 2 Y at 2.88 Å", "Al1": "2 Ni at 2.50 Å, 2 Cu at 2.62 Å, 2 Al at 2.72 Å, 2 Y at 3.09 Å and 4 Zr at 3.10 Å", "Al2": "2 Cu at 2.49 and 2.63 Å, 2 Ni at 2.60 Å, 2 Al at 2.72 and 2.80 Å, 4 Zr (2 at 3.06 and 2 at 3.08 Å) and 2 Y at 3.14 Å"}, "shortest_distances_of_other_pairs_Å": {"Cu–Cu": 3.78}, "lowest_mixture_of_other_formulas": [{"formula": "Zr3NiCu2Al3", "space_group": "P-62m", "share_of_atoms": 0.5, "formation_energy_eV_per_atom": -0.569, "structure_is_from": "OQMD"}, {"formula": "YCuAl", "space_group": "P-62m", "share_of_atoms": 0.333, "formation_energy_eV_per_atom": -0.483, "structure_is_from": "the Materials Project"}, {"formula": "ZrNiAl", "space_group": "P-62m", "share_of_atoms": 0.167, "formation_energy_eV_per_atom": -0.677, "structure_is_from": "the Materials Project"}], "energy_above_that_mixture_meV_per_atom": 28}, "notes_on_the_results": {"notes": ["The formation energy is relative to hcp Y (ferromagnetic in r²SCAN, unlike the real metal; the moments lower that metal by about 40 meV per Y atom), ω-Zr (lower in r²SCAN than its usual form), ferromagnetic fcc Ni, fcc Cu and fcc Al.", "No lower state came from starting with parallel or opposed spins."]}, "run_times": {"relaxation_and_ground_state": ["The learned potential PET-OMat, first guess at the structure, which DFT may not use (9 atoms): 9 s on 4 vCPUs (Intel Xeon).", "r²SCAN single point, 7 runs (9 atoms): from 12 s (224 k-points, light settings) to 26 s (576 k-points) on 4 vCPUs (AMD EPYC), summing to 2.2 min.", "r²SCAN single point, 5 runs (spin-polarised, light settings): from 7 s (9 atoms, 224 k-points) to 17 s (18 atoms, 128 k-points) on 16 vCPUs (AMD EPYC), summing to 66 s.", "r²SCAN relaxation (9 atoms, 240 k-points, 7 steps): 18 s on 16 vCPUs (AMD EPYC).", "r²SCAN single point with band energies (9 atoms, 300 k-points, bands at 247 k-points): 10 s on 16 vCPUs (AMD EPYC).", "Together these used 35 vCPU-minutes."]}}